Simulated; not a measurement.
{"formula": "Rb6I2Br3", "space_group": "C2/m", "property": "Bader charges", "method": {"name": "r²SCAN+rVV10, with Bader's analysis of the density", "program": "our DFT code", "known_error": "In our tests on over 100 crystals, our DFT code's and VASP's mean charges of an element differed by 0.01 e in the median, and by about 0.3 e at most, in perchlorates, where our DFT code's match a calculation with all the electrons."}, "notes": ["A Bader charge is not an oxidation state: in a salt it's usually smaller, and in an alloy it also counts how the atoms share the space.", "Our own script averages the atoms' charges, and gives any maximum of the density on a bond between two like atoms of a non-metal or metalloid to those atoms.", "Electrons between the atoms, as in an electride, count as an atom's unless the density has a maximum there.", "The values leave out spin–orbit coupling.", "The remaining notes are on the crystal's structure and ground state.", "Without a U, r²SCAN+rVV10 can turn an insulating oxide or halide with moments into a metal.", "r²SCAN+rVV10 can give a metal moments that are too large, or that the real one lacks, and can choose the wrong order."], "caution": "The crystal's structure or ground state is in some doubt; see the notes after the results.", "structure": {"cell": {"a": 8.628, "b": 14.938, "c": 8.643, "beta": 109.5}, "sites": [["Rb", "4i", 0.2626, 0, 0.2656], ["Rb", "8j", 0.2495, 0.1629, 0.7364], ["I", "4g", 0, 0.1661, 0], ["Br", "2c", 0, 0, 0.5], ["Br", "4h", 0, 0.33, 0.5]], "relaxed_in": "r²SCAN+rVV10", "starting_structure": "a calculated one from the Alexandria database"}, "values": {"mean_charges_e": {"Rb": 0.79, "I": -0.84, "Br": -0.86}, "mean_basin_volumes_Å3": {"Rb": 33.8, "I": 65.0, "Br": 51.3}, "electrons_outside_the_atoms_per_formula_unit": 0.48}, "ground_state": {"method": "r²SCAN+rVV10", "program": "our DFT code", "energy_above_hull_meV_per_atom": 37, "magnetic_order": "ferromagnetic", "kind_of_order_is_decided_in_this_method": false}, "notes_on_the_results": {"notes": ["The density has maxima away from the nuclei, whose 0.48 electrons per formula unit belong to no atom.", "The basins leave out 7% of the cell, where the density is under 0.001 electrons per bohr³ or belongs to no atom.", "The remaining notes are on the crystal's structure and ground state.", "The magnetic order is undecided, since a rougher run with opposed spins, which are slight within the atomic spheres, ended near or below parallel spins and wasn't followed up."]}, "run_times": {"this_property": ["Our DFT code, r²SCAN+rVV10 single point with Bader charges (11 atoms, 192 k-points, spin-polarised): 66 s on 16 vCPUs (Intel Xeon)."]}}